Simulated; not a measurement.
{"formula": "Ga2SbAs", "space_group": "P-4m2", "property": "point defect", "of": {"defect": "interstitial As"}, "method": {"name": "HSE06 supercell at one k-point, with the atoms held where r²SCAN+rVV10 left them after a search in PBEsol, and corrected for its size", "program": "VASP 6.6.1, with our DFT code for the band gap and the permittivities, our DFT code for the step to the valence-band top, and pydefect 0.10.1 for the correction", "known_error": "This sort of defect wasn't checked systematically, but donors' levels deeper than 0.1 eV were 0.3 eV from measured ones on average, and anion vacancies' 0.5 eV. Any check of this hybrid's levels against measurement, here or in the notes, used r²SCAN's step from the supercell's highest filled level to the valence-band top. None was repeated with the hybrid's own step, which is used here. That step is calculated in our DFT code, and is taken to be the same in VASP."}, "notes": ["Charges from +1 to −3 were calculated, in a supercell of 48 atoms whose images lie 11.0 Å apart. There, at one mean-value k-point, away from Γ, VASP relaxed 17 defect structures with PBEsol, and then, with r²SCAN+rVV10, the best at each charge that the defect held. A relaxation stops, often at its first step in the second functional, once it is predicted to gain under 4 meV more in the first or 8 meV in the second, and that gain is counted. One that runs out of steps may have up to 50 meV left. The size correction (after Kumagai and Oba) uses a static permittivity of 15.9. Across a direct gap of only 0.32 eV that permittivity may be too large, and so the correction too small.", "Each charge's spin was chosen in PBEsol, at a k-point that splits degenerate levels, so a higher one may be the true one. Only its likeliest places were calculated, so a lower one may have been missed. Only the nearest neighbours are listed, so longer bonds may be left out.", "The remaining notes are on the crystal's structure and ground state.", "The ground state's two gaps alone don't show whether spin–orbit coupling has inverted the bands.", "With spin–orbit coupling a gap in r²SCAN+rVV10 is usually too narrow, unless the bands are inverted, so it needn't be nearer the real one than the gap without."], "caution": "Some of these results are doubtful; see the notes after them.", "values": {"host_band_gap_eV": 0.66, "stable_charges": [1, 0, -1], "transition_levels": [{"charges": "+1/0", "above_valence_band_eV": 0.04, "below_conduction_band_eV": 0.62}, {"charges": "0/-1", "above_valence_band_eV": 0.4, "below_conduction_band_eV": 0.26}]}, "structure": {"cell": {"a": 4.157, "c": 5.88}, "sites": [["Ga", "2g", 0, 0.5, 0.2672], ["Sb", "1a", 0, 0, 0], ["As", "1c", 0.5, 0.5, 0.5]], "relaxed_in": "r²SCAN+rVV10", "starting_structure": "an ordered model of a disordered alloy, made by putting other elements into a structure from the Materials Project or the Crystallography Open Database and relaxing it with the learned potential PET-OMat"}, "ground_state": {"method": "r²SCAN+rVV10", "program": "our DFT code", "energy_above_hull_meV_per_atom": 35, "magnetic_order": "none"}, "notes_on_the_results": {"notes": ["VASP then ran HSE06 on three of the defect's structures and on the perfect cell, with the atoms held. Those are the states that were stable in r²SCAN or might become so, and the hybrid hasn't tested any other charge. The valence-band top is the perfect cell's highest level, moved by HSE06's own step from its k-point to the true top, and the gap of 0.7 eV is HSE06's by our DFT code. These values leave out spin–orbit coupling, which narrows the ground state's gap by 0.18 eV. The step from the perfect cell's highest filled level to the valence-band top is 0.56 eV, by two HSE06 runs in our DFT code on r²SCAN+rVV10's structures: the perfect supercell at its one k-point, and the crystal's own cell on a k-mesh. Having only one k-point shifts that level, usually downwards through the exact exchange, and counting the step from it cancels that error.", "As the Fermi level rises through the gap, the defect's charge goes from +1 to 0, then −1. (+1/0) lies 0.04 eV above the valence-band top and 0.62 eV below the conduction-band bottom. (0/−1) lies 0.40 eV above the valence-band top and 0.26 eV below the conduction-band bottom.", "Counting from the valence-band top, the study from r²SCAN+rVV10's energies, in the same gap, has (0/−1) at 0.34 eV.", "At a charge of −1, it has 2 Ga at 2.36 to 2.42 Å and 1 As at 2.40 Å, and one As atom has moved 1.3 Å away from it. At a charge of 0, with one unpaired electron and 55% of the atoms' spin on two As, it has 1 As at 2.34 Å and 2 Ga at 2.39 to 2.46 Å, and one As atom has moved 1.3 Å away from it. At a charge of +1, it has 1 As at 2.35 Å, 2 Ga at 2.36 to 2.59 Å and 1 Sb at 2.78 Å.", "The level (+1/0) lies so near the valence-band top that the charge +1 may not be stable.", "The remaining notes are on the crystal's structure and ground state.", "In r²SCAN+rVV10, a gap as narrow as this crystal's is often half the real one, or less."]}, "run_times": {"this_property": ["Our DFT code, r²SCAN single point, 2 runs (4 atoms): 5 s (96 k-points) and 7 s (392 k-points) on 4 vCPUs (AMD EPYC).", "Our DFT code, r²SCAN single point with band energies, 4 runs (4 atoms): from 7 s (216 k-points, bands at 13 k-points) to 9 s (216 k-points, bands at 138 k-points) on 4 vCPUs (AMD EPYC), summing to 30 s.", "Our DFT code, HSE06 single point with band energies (4 atoms, 245 k-points, bands at 3 k-points): 44 s on 16 vCPUs (AMD EPYC).", "Our DFT code, r²SCAN DFPT Γ-point phonons, permittivity and Born charges with their ground state (4 atoms, 392 k-points, 4,400-point k-mesh for the density and further k-points of its own for the field's response): 47 s on 16 vCPUs (AMD EPYC).", "pydefect, finite-size charge corrections, 21 runs: 2 to 3 s each on 4 vCPUs (AMD EPYC), summing to 50 s.", "Our DFT code, HSE06 single point of the perfect supercell for the step to the valence-band top (48 atoms, 1 k-point): 13 s on 16 vCPUs (Intel Xeon).", "Our DFT code, HSE06 single point with band edges for the step to the valence-band top (4 atoms, 180 k-points): 7 s on 16 vCPUs (Intel Xeon).", "Its runs, timed or not, include those on the perfect crystal, and the semilocal search for the defect's structures."]}}